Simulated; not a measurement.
{"formula": "Ba2SrCu2HgO6", "space_group": "P4/mmm", "property": "refractive index and optical absorption", "method": {"name": "r²SCAN by independent particles, moved to HSE06's gap, without excitons, local fields, phonons or spin–orbit coupling", "program": "dft", "known_error": "We have no test on magnets, and in our tests on 54 other crystals with direct gaps over 1.2 eV, it missed the refractive index measured below the gap by 3% on average."}, "notes": ["The onsets share the error of HSE06's gap. In our tests on nine magnetic oxides of copper, HSE06's gap was always wider than the measured one, by 1.4 eV on average.", "The remaining notes are on the crystal's structure and ground state.", "r²SCAN binds monovalent Cu in oxides too weakly against divalent Cu and the metal, by about 0.1 eV for each Cu atom in our test against measurement. So it makes Cu₂O unstable against CuO and Cu, though the real one is stable.", "r²SCAN can choose the wrong magnetic order, or give one to a crystal that really has none."], "caution": "Some of these results are doubtful; see the notes after them.", "structure": {"cell": {"a": 3.898, "c": 13.047}, "sites": [["Ba", "2g", 0, 0, 0.2764], ["Sr", "1a", 0, 0, 0], ["Cu", "2h", 0.5, 0.5, 0.13], ["Hg", "1d", 0.5, 0.5, 0.5], ["O", "2h", 0.5, 0.5, 0.3486], ["O", "4i", 0, 0.5, 0.1318]], "relaxed_in": "r²SCAN", "starting_structure": "a calculated one from the Alexandria database"}, "values": {"refractive_index_at_long_wavelengths": 2.3, "electronic_permittivity": 5.28, "refractive_index_at_589_nm": 2.67, "refractive_index_at_589_nm_by_polarisation": {"across c": 2.87, "along c": 2.21}, "birefringence_at_long_wavelengths": 0.252, "birefringence_at_589_nm": 0.656, "abbe_number": null, "onset_of_direct_absorption_at_1_per_μm_eV": 2.6, "onset_above_band_gap_eV": 0.96, "onset_of_direct_absorption_at_10_per_μm_eV": 2.63, "direct_absorption_at_589_nm_per_μm": 0, "efficiency_of_an_ideal_solar_cell_0.5_μm_thick_by_direct_absorption_percent": 6.0}, "ground_state": {"method": "r²SCAN", "program": "dft", "energy_above_hull_meV_per_atom": 1, "magnetic_order": "antiferromagnetic"}, "notes_on_the_results": {"notes": ["Every transition is moved up by 1.46 eV, which makes the least direct gap 2.59 eV, as in HSE06. The band gap in HSE06 is 1.64 eV, and without phonons nothing is absorbed between the two.", "The transition across r²SCAN's least direct gap is forbidden or nearly so: its Kane energy 2|p|²/m is under 0.01 eV. The first transition at that point whose mean Kane energy is 1 eV or more lies 1.92 eV higher. But absorption is strong just above that gap, so the transition across the least direct gap doesn't describe the edge.", "Some polarisation reaches 1 per μm at 2.60 eV, and at 2.76 eV all of them do, a spread of 0.15 eV. By axis, it is first reached at 2.60 eV across c and 2.76 eV along c.", "Up to 10 eV, the mean ε₂, smoothed by 0.1 eV, has peaks of 12 at 2.8 eV, 2.8 at 5.4 eV, 4.2 at 7.8 eV and 3.4 at 9.0 eV.", "The mean index rises by 0.9902 from 656 to 486 nm, for an Abbe number of 1.7, which doesn't count, since the crystal absorbs at or near those wavelengths.", "Sunlight (AM1.5G) offers 24.3 mA/cm² above the band gap of 1.64 eV, of which a film 500 nm thick on a mirror, with no reflection at its front, absorbs 5.0 by direct transitions. With only the radiative loss of a perfect absorber with that gap, a film's efficiency would be 6.0%. With so indirect a gap a real film also absorbs with a phonon's help, as silicon does, and could be far more efficient. That is as uncertain as the absorption near the edge.", "The shift exceeds the gap that it corrects, so the strength of the absorption near the edge is uncertain. Where that absorption is strong, the index is uncertain too, even at long wavelengths. In a magnet one shift for all transitions is crude, and those within an ion's own shell, which colour many such crystals, are missing. If p, d or f levels of Hg form a band edge, spin–orbit coupling mixes them, which can brighten a weak or forbidden transition, though not one that parity forbids, and can shrink the spread between polarisations.", "The remaining notes are on the crystal's structure and ground state.", "Without a U, the gap in r²SCAN of a compound with moments on an open d shell can be several times too narrow."]}, "run_times": {"this_property": ["HSE06 single point with band energies (24 atoms, 16 k-points, bands at 4 k-points, spin-polarised): 52 s on 16 vCPUs (Intel Xeon).", "r²SCAN single point with independent-particle optics (24 atoms, 100 k-points, 50-point k-mesh for the optics, 235 bands, k·p interpolation between the k-points, spin-polarised): 44 s on 16 vCPUs (Intel Xeon).", "r²SCAN single point with independent-particle optics (24 atoms, 100 k-points, 1 k-point for the optics, 62 empty bands, spin-polarised): 41 s on 16 vCPUs (Intel Xeon).", "Together these used 37 vCPU-minutes."]}}